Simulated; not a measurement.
{"formula": "C11H14Cl2O", "space_group": "P2_1", "property": "band gap", "method": {"name": "HSE06, without phonons or spin–orbit coupling, but for the values that name the coupling", "program": "dft", "known_error": "In our tests on crystals of molecules or rare-gas atoms, HSE06's gap was 2 to 4.6 eV narrower than our G₀W₀'s and 3.8 narrower than one measured band gap, though 0.3 above one edge of absorption."}, "notes": ["Coordinates of k are in the reciprocal axes of the conventional cell."], "structure": {"cell": {"a": 6.456, "b": 8.306, "c": 10.145, "beta": 102.48}, "sites": [["C", "2a", -0.0158, 0, 0.0562], ["C", "2a", 0.0391, 0.4819, 0.7978], ["C", "2a", 0.1194, 0.3127, 0.7785], ["C", "2a", 0.1443, 0.078, 0.4417], ["C", "2a", 0.1639, 0.0253, 0.3028], ["C", "2a", 0.2203, 0.4648, 0.0444], ["C", "2a", 0.1908, 0.2015, 0.3458], ["C", "2a", 0.3123, 0.2749, 0.8832], ["C", "2a", 0.3653, 0.3469, 1.005], ["C", "2a", 0.3584, 0.9325, 0.2882], ["C", "2a", 0.4333, 0.8101, 0.8954], ["H", "2a", -0.0033, 0.2219, 0.7827], ["H", "2a", 0.0405, 0.1194, 0.0351], ["H", "2a", 0.0645, 0.2853, 0.3047], ["H", "2a", 0.102, 0.9132, 0.0359], ["H", "2a", 0.1625, 0.5655, 0.7822], ["H", "2a", 0.1554, 0.3003, 0.6786], ["H", "2a", 0.3343, 0.8027, 0.2938], ["H", "2a", 0.3487, 0.2531, 0.368], ["H", "2a", 0.3359, 0.7285, 0.9403], ["H", "2a", 0.3952, 0.9591, 0.1904], ["H", "2a", 0.4189, 0.1845, 0.8574], ["H", "2a", 0.3422, 0.9194, 0.8631], ["H", "2a", 0.4965, 0.9652, 0.3657], ["H", "2a", 0.5361, 0.2552, 0.1965], ["O", "2a", 0.2609, 0.5296, 0.1558], ["Cl", "2a", 0.1064, 0.5815, 0.5137], ["Cl", "2a", 0.3469, 0.0282, 0.5831]], "relaxed_in": "r²SCAN+rVV10", "starting_structure": "a measured one from the Crystallography Open Database"}, "values": {"band_gap_eV": 4.64, "gap_type": "direct", "valence_top_at": "Γ", "conduction_bottom_at": "Γ", "least_direct_gap_eV": 4.64, "band_gap_with_spin_orbit_eV": 4.64}, "ground_state": {"method": "r²SCAN+rVV10", "program": "dft", "energy_above_hull_meV_per_atom": 183, "band_gap_eV": 3.37, "magnetic_order": "none"}, "notes_on_the_results": {"notes": ["The valence bands are as high at the zone-boundary point k = (0.5, 0, −0.5), to within 0.01 eV.", "Spin–orbit coupling doesn't change the gap in r²SCAN on this structure, and so is taken not to change HSE06's.", "The remaining notes are on the crystal's structure and ground state.", "Its volume ends 9% smaller and its cell's c ends 6% shorter than in the measured structure from which it began. The calculation leaves out thermal and zero-point expansion."]}, "run_times": {"this_property": ["HSE06 single point with band energies (56 atoms, 12 k-points, bands at 7 k-points): 36 s on 16 vCPUs (AMD EPYC).", "r²SCAN single point, 2 runs (56 atoms): 10 s (24 k-points) and 15 s (72 k-points) on 16 vCPUs (AMD EPYC).", "r²SCAN single point with band energies, 2 runs (56 atoms, 24 k-points): 19 s (bands at 54 k-points) and 19 s (bands at 37 k-points) on 16 vCPUs (AMD EPYC).", "r²SCAN+SOC single point with band energies (56 atoms, 24 k-points, with a search for the band edges over many further k-points): 1.7 min on 16 vCPUs (AMD EPYC).", "Together these used 54 vCPU-minutes.", "Of these, the runs added for a study of the band edges with spin–orbit coupling (methods run: r²SCAN, r²SCAN+SOC) used 44 vCPU-minutes.", "A calculation may also rest on runs that weren't added for it."]}}